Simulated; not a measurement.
{"formula": "CaMgGe", "space_group": "Pnma", "property": "point defect", "of": {"defect": "Ge vacancy"}, "method": {"name": "r²SCAN supercell at one k-point, searched from several starting structures in PBEsol, corrected for its size, and set against HSE06's band edges", "program": "VASP 6.6.1, with our DFT code for the band edges and the permittivity, and pydefect 0.10.1 for the correction", "known_error": "Seven anion vacancies' levels were 0.6 eV from measured ones on average; formation energies were 0.5 eV off for Schottky and Frenkel pairs, nearly all in halides, and a like calculation of neutral oxygen vacancies was 0.8 eV off."}, "notes": ["Charges from +4 to 0 were calculated, in a supercell of 48 atoms whose images lie 11.2 Å apart. There, at one mean-value k-point, away from Γ, VASP relaxed nine defect structures with PBEsol, and then, with r²SCAN, the best at each charge that the defect held. A relaxation stops, often at its first step in the second functional, once it is predicted to gain under 4 meV more in the first or 8 meV in the second, and that gain is counted. One that runs out of steps may have up to 50 meV left. The size correction (after Kumagai and Oba) uses a static permittivity of 24 to 28 by axis, from our DFT code's perturbation theory with r²SCAN. That functional gives this crystal a direct gap of only 0.28 eV, so the permittivity is a rough one, from a coarse k-mesh that avoids the points of high symmetry."], "caution": "Some of these results are doubtful; see the notes after them.", "values": {"host_band_gap_eV": 0.29, "stable_charges": [1, 0], "further_charges_may_be_stable": true, "transition_levels": [{"charges": "+1/0", "above_valence_band_eV": null, "below_conduction_band_eV": null}], "formation_energy_with_fermi_level_at_valence_band_top_eV": {"+2": 1.34, "+1": 1.27, "0": null}, "formation_energy_with_fermi_level_in_mid_gap_eV": 1.42, "growth_for_these_energies": {"favours_the_defect": "most", "chemical_potentials_from_elements_at_0_K_eV": {"Ge": -1.66}, "in_equilibrium_with": ["solid Ca₂Ge from the Materials Project", "solid CaMg₂ from the Materials Project"]}, "opposite_growth": {"chemical_potentials_from_elements_at_0_K_eV": {"Ge": -0.15}, "in_equilibrium_with": ["solid CaGe₂ from the Materials Project", "solid Mg₂Ge from the Materials Project"], "adds_to_formation_energy_eV": 1.51}, "unpaired_electrons": {"+1": 1}}, "structure": {"cell": {"a": 7.5, "b": 4.439, "c": 8.33}, "sites": [["Ca", "4c", 0.0197, 0.25, 0.1805], ["Mg", "4c", 0.1428, 0.25, 0.5634], ["Ge", "4c", 0.2691, 0.25, 0.8856]], "relaxed_in": "r²SCAN", "starting_structure": "a calculated one from the Materials Project"}, "ground_state": {"method": "r²SCAN", "program": "our DFT code", "energy_above_hull_meV_per_atom": 0, "magnetic_order": "none"}, "notes_on_the_results": {"notes": ["Aligned by the mean electrostatic potential, HSE06's valence-band top lies 0.08 eV below r²SCAN's, and its conduction-band bottom 0.02 eV above r²SCAN's, whose gap is 0.19 eV with the supercell's settings. Unless it is said below, a deep level stays put while those edges move, so its depth changes by that edge's shift.", "The level (+1/0) isn't given: a further electron may well be held like the one before it, but this method can't show how deeply. It isn't known whether the defect can turn negative.", "At a charge of +1, with one unpaired electron and 36% of the atoms' spin on two Mg and two Ca, its 4 nearest Mg (at first 2.75 to 2.85 Å away) move by under 0.05 Å on average, and its 5 nearest Ca (at first 3.09 to 3.22 Å away) move about 0.1 Å outwards.", "These further numbers aren't settled. By r²SCAN's own states, at +2, +1 and 0, (+1/0) lies 0.12 eV inside the conduction band. A carrier in a wide orbital is counted from its band edge there, and moves with it from r²SCAN to HSE06. The energy of so spread an electron depends on the cell. At its one k-point, the perfect crystal's lowest empty level lies 0.19 eV above the conduction-band bottom.", "These numbers aren't settled, and are only for information. With the Fermi level at the valence-band top, the formation energy came out at 1.55 eV or less at a charge of 0. A bound isn't a run's energy, but that of the next charge with a weakly bound carrier added.", "The remaining notes are on the crystal's structure and ground state.", "Learned potentials relaxed some other structures of this formula and put them higher, and DFT didn't calculate them, so one may still be lower.", "In r²SCAN, a gap as narrow as this crystal's is often half the real one, or less."]}, "run_times": {"this_property": ["Our DFT code, r²SCAN single point (12 atoms, 45 k-points): 7 s on 4 vCPUs (AMD EPYC).", "Our DFT code, HSE06 single point with band energies, 2 runs (12 atoms, 54 k-points, bands at 4 k-points): 96 s to 2.0 min each on 16 vCPUs (AMD EPYC).", "Our DFT code, r²SCAN single point with band energies (12 atoms, 72 k-points, bands at 4 k-points): 12 s on 4 vCPUs (AMD EPYC).", "Our DFT code, r²SCAN DFPT permittivity and Born charges with their ground state (12 atoms, 45 k-points): 3.3 min on 16 vCPUs (AMD EPYC).", "Our DFT code, r²SCAN DFPT Γ-point phonons with their ground state (12 atoms, 45 k-points): 9.2 min on 16 vCPUs (AMD EPYC).", "pydefect, finite-size charge corrections, 9 runs: 2 to 4 s each on 4 vCPUs, summing to 26 s.", "Its runs, timed or not, include those on the perfect crystal, and any on an element, but not those behind its hull of competing phases."]}}